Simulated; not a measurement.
{"formula": "La3AuN", "space_group": "Ima2", "property": "electric field gradients and quadrupole couplings", "method": {"name": "r²SCAN+rVV10", "program": "dft", "known_error": "These runs use's own PAW data, which differ from the ground state's."}, "notes": ["The gradients are for atoms at rest. Vzz is the tensor's principal value of largest size. A coupling is the size of eQVzz/h, for the isotope's tabulated quadrupole moment Q (Stone, IAEA, INDC(NDS)-0833, 2021). A site's number counts its element's sites in the structure's order.", "Spin–orbit coupling is left out, which can move the gradients at and beside Au. In our tests it moved some heavy elements' by next to nothing, and Bi's in Bi₂Se₃ by over half."], "caution": "Some of these results are doubtful; see the notes after them.", "values": {"sites": {"La1": {"Vzz_1e21_V_per_m2": -19.5, "asymmetry": 0.17, "isotope": "139La", "quadrupole_coupling_size_MHz": 97.4, "highest_NQR_line_MHz": 20.8}, "La2": {"Vzz_1e21_V_per_m2": -24.5, "asymmetry": 0.13, "isotope": "139La", "quadrupole_coupling_size_MHz": 122, "highest_NQR_line_MHz": 26.1}, "Au": {"Vzz_1e21_V_per_m2": -5.52, "asymmetry": 0.39, "Vzz_axis": "at 79° to its shortest bond (to La)", "isotope": "197Au", "quadrupole_coupling_size_MHz": 73.0, "highest_NQR_line_MHz": 37.4}, "N": {"Vzz_1e21_V_per_m2": -0.71, "asymmetry": 0.98, "isotope": "14N", "quadrupole_coupling_size_MHz": 0.353, "highest_NQR_line_MHz": 0.351}}}, "structure": {"cell": {"a": 10.048, "b": 7.062, "c": 7.159}, "sites": [["La", "4b", 0.25, 0.0999, 0], ["La", "8c", 0.0509, 0.7448, 0.2326], ["Au", "4b", 0.25, 0.5195, 0.9758], ["N", "4a", 0, 0, 0.9862]], "relaxed_in": "r²SCAN+rVV10", "starting_structure": "a calculated one from the Alexandria database"}, "ground_state": {"method": "r²SCAN+rVV10", "program": "dft", "energy_above_hull_meV_per_atom": 20, "magnetic_order": "none"}, "notes_on_the_results": {"notes": ["At Au, a coarser mesh of k-points changes the gradient by 7%.", "By Löwdin's projections in the DFT code, Au's d orbitals hold 9.51 electrons, and dxy + dx²−y² − (dxz + dyz)/2 − dz² is 0.00, with z along the axis of Vzz. These counts move charge from anions to cations, so they compare only between sites with like neighbours, and to about 0.03 electron. A positive imbalance makes Vzz more positive, but uneven p orbitals, which aren't counted, often outweigh it.", "The gradient at Au is less sure than the known error says. Those of linear gold(I) were 11 to 38% too small, and those of square-planar gold(III) up to 1.9 mm/s off, most of all where the measured one is near zero.", "At La1, La2 and N, a coarser mesh of k-points may change the gradient by up to a quarter, or by 0.04 × 10²¹ V/m² where it is small.", "Where the asymmetry is near 1, Vzz's sign and axis say little.", "The remaining notes are on the crystal's structure and ground state.", "The crystal lies 20 meV per atom above another structure of this formula, one from OQMD in space group Pnma."]}, "run_times": {"this_property": ["r²SCAN+rVV10 single point with electric field gradients (10 atoms, 1,536 k-points): 8.2 min on 4 vCPUs (Intel Xeon).", "r²SCAN+rVV10 single point with electric field gradients on a coarser k-mesh as a check (10 atoms, 9×9×9 k-mesh): 3.0 min on 4 vCPUs (Intel Xeon).", "r²SCAN+rVV10 single point (10 atoms, 7×7×7 k-mesh): 26 s on 16 vCPUs (Intel Xeon).", "Together these used 52 vCPU-minutes."]}}